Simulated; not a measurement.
{"formula": "Mg5AgAu2In2", "space_group": "P4/mbm", "property": "Mössbauer parameters", "of": {"nucleus": "197Au"}, "method": {"name": "r²SCAN", "program": "dft", "known_error": "Those of linear gold(I) were 11 to 38% too small, and those of square-planar gold(III) up to 1.9 mm/s off, most of all where the measured one is near zero."}, "notes": ["Spin–orbit coupling is left out, which can move the gradients at and beside Au and In. In our tests it moved some heavy elements' by next to nothing, and Bi's in Bi₂Se₃ by over half.", "Where the asymmetry is near 1, the signs and Vzz's axis say little.", "The line was fitted to shifts from −1.47 to +2.45 mm/s, so one outside that range may be further off."], "caution": "The crystal's structure or ground state is in some doubt; see the notes after the results.", "structure": {"cell": {"a": 11.476, "c": 3.174}, "sites": [["Mg", "2c", 0, 0.5, 0.5], ["Mg", "8j", 0.0341, 0.2017, 0.5], ["Ag", "2a", 0, 0, 0], ["Au", "4g", 0.3651, 0.8651, 0], ["In", "4g", 0.1864, 0.6864, 0]], "relaxed_in": "r²SCAN", "starting_structure": "a calculated one from the Alexandria database"}, "values": {"sites": {"Au": {"isomer_shift_mm_per_s": null, "quadrupole_splitting_mm_per_s": 0.55, "Vzz_1e21_V_per_m2": 4.7, "asymmetry": 0.85, "Vzz_axis": "at right angles to c"}}}, "ground_state": {"method": "r²SCAN", "program": "dft", "energy_above_hull_meV_per_atom": 76, "magnetic_order": "none"}, "notes_on_the_results": {"notes": ["The parameters are for atoms at rest. Velocities are for the γ ray of 77.3 keV. The splitting has the sign of eQVzz, for the ground level's tabulated quadrupole moment Q of +547 mb (Stone, IAEA, INDC(NDS)-0833, 2021).", "At Au the isomer shift comes out as +5.60 mm/s.", "At Au, a coarser mesh of k-points changes the quadrupole splitting by 0.11 mm/s.", "By Löwdin's projections in the DFT code, Au's d orbitals hold 9.80 electrons, and dxy + dx²−y² − (dxz + dyz)/2 − dz² is 0.00, with z along the axis of Vzz. These counts move charge from anions to cations, so they compare only between sites with like neighbours, and to about 0.03 electron. A positive imbalance makes Vzz more positive, but uneven p orbitals, which aren't counted, often outweigh it.", "The isomer shift is against a source in Pt, from the density at the nucleus by a straight line that is fitted to the measured shifts of 12 sites. It misses those by nearly a fifth of their range, so the shift isn't given as a value.", "The remaining notes are on the crystal's structure and ground state.", "The crystal's relaxation moved far from the starting structure."]}, "run_times": {"this_property": ["r²SCAN single point with electric field gradients (20 atoms, 500 k-points): 3.4 min on 4 vCPUs (Intel Xeon).", "r²SCAN single point with electric field gradients on a coarser k-mesh as a check (20 atoms, 198 k-points): 60 s on 4 vCPUs (Intel Xeon).", "r²SCAN single point (20 atoms, 256 k-points): 36 s on 16 vCPUs (Intel Xeon).", "Together these used 27 vCPU-minutes."]}}